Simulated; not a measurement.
{"material": "amorphous SiO₂/largely crystalline HfO₂ with an oxide layer of P, at 3.6×10¹⁴ cations/cm²", "family": "thinner and thicker dipole layers between amorphous silica and largely crystalline hafnia", "design": {"dopant": "P", "codopant": null, "share": 50, "cations": 4}, "added_cations_1e14_per_cm2": {"P": 3.63}, "method": "Learned potentials made this structure. NEP89 quenched the two films, and PET-MAD relaxed them, and then, with every mass set to 25 u, melted the middle of the stack at 5000 K, held it at 3200 K for 4.5 ps, cooled it to 1400 K in 9 ps and then to 100 K, and relaxed it. r²SCAN at 500 eV (PAW, Γ point, dipole correction) then relaxed it for up to 12 steps, towards 0.12 eV/Å. Atoms tagged 0 stayed where the potentials put them, and those tagged 2 moved as one body. The undoped stacks' and crystalline oxides' values were calculated beforehand in the DFT code, with the same PAW files. A threshold shift is the vacuum step of a blank, which is the same stack with a layer of HfO₂, less this stack's. In trials with P alone, at eight cations a cell, no chain of bonds joined the silica to the hafnia in 3 of 16 cells. The shift of such a cell is that of two separate faces with the oxide between them, and not of a bonded gate stack. The blank's layer has as many cations as this one. What HSE06 adds to the blank is taken from a blank with eight. No cell was tested for whether bonds still join the silica to the hafnia.", "check_against_measurements": "At this dose the method failed its check. With La, Al and Y, mean shifts from the blank were 0.165 V off, where predicting no shift gives 0.166, though the three came out in the measured order. From the stack with no layer, which wasn't the check's zero, they were 0.05 V off. The measured values were interpolated or scaled from other doses, and the other elements and quantities are unchecked at this one. No measured shift was compared for P.", "limits": "There is no silicon channel, gate metal or fixed charge, and the layer was put at the interface by hand. The potentials have no explicit long-range electrostatics. PET-MAD's energies favour large dipoles more than r²SCAN's do, so it probably exaggerates differences between layers. The slab's free faces can set its gap. The melt's height is fixed by an assumed volume for each oxide, which the added thickness mostly repeats.", "note": "This is one small glass. Its step scatters from glass to glass by 0.6 to 1.2 V, depending on the layer, so only the mean of many is a prediction. A state's shares are as the DFT code divides it among the atoms, and another division would give other shares.", "zero_of_the_shifts": "The blank only adds HfO₂ to HfO₂, which should shift nothing, yet its vacuum step lies 0.21 ± 0.05 V from that of the stack with no layer, for an unknown cause. So the zero of these shifts is unsure by about that much, and those from the blank were mostly more negative than the measured ones.", "threshold_shift_of_all_cells_V": {"mean": -0.43, "standard_error": 0.091, "cells": 123, "mean_from_the_stack_with_no_layer": -0.207}, "r2SCAN": {"vacuum_step_hafnia_less_silica_eV": -1.21, "slab_gap_eV": 4.341, "highest_filled_state_shares": {"O": 0.95, "Si": 0.0, "Hf": 0.04, "P": 0.0}, "lowest_empty_state_shares": {"O": 0.39, "Si": 0.0, "Hf": 0.61, "P": 0.0}, "threshold_shift_V": -0.187, "largest_force_left_eV_per_angstrom": 0.107, "dopants": {"P": {"effective_coordination_number": 3.93, "oxygen_bond_angstrom": 1.535, "share_of_its_oxygens_on_Si": 0.27, "share_of_its_oxygens_on_Hf": 0.67}}, "Si_O_Si_bridges": 44, "oxygens_on_one_Si": 8, "O_O_bonds": 0}, "structure_from_the_learned_potentials": {"cell_angstrom": [10.5, 10.5, 28.0], "elements": "O Si Si Si O O O Si O O O Si Si O Si O Si Si Si O Si O O Si O O O Si Si O O O O O Si O O Si O O Si O O O O Si O O Si O O O O Si O Si O O O Si Si O O Si O O O O O O O O O O O O O O O Hf O O O Hf O O O Hf O O Hf O Hf O O O O Hf O O O Hf O O Hf O O Hf Hf Hf O O O Hf O Hf O O O O O Hf Hf Hf Hf O O O Hf Hf O O Hf O O O Hf Hf Hf O Hf O O O O P O P O O O O O O O O P P", "tags": "00111100000110111001000110100110001110100111110011010100111110001101111012212111111212121221211121122221122121122121221212122111122212221121222111111111111111", "positions_angstrom": [[3.377, 3.662, 5.696], [4.443, 4.417, 6.679], [7.232, 6.672, 8.844], [3.896, 1.13, 12.221], [8.498, 8.28, 14.093], [10.355, 5.676, 11.18], [4.053, 10.207, 8.144], [3.452, 9.07, 7.141], [10.32, 10.194, 5.509], [0.429, 7.787, 6.792], [9.6, 4.135, 7.007], [3.701, 7.022, 10.971], [4.778, 9.842, 9.683], [0.727, 4.237, 5.052], [5.83, 3.278, 13.651], [4.42, 0.455, 10.837], [0.609, 7.12, 11.076], [1.226, 7.245, 8.141], [0.24, 4.218, 8.126], [6.864, 0.561, 18.004], [5.361, 7.169, 6.624], [0.87, 9.965, 7.964], [9.397, 2.346, 5.018], [9.202, 8.952, 12.826], [0.84, 1.338, 9.763], [4.699, 8.564, 6.237], [8.267, 3.896, 11.212], [9.644, 3.925, 5.42], [10.428, 0.563, 8.639], [2.171, 7.114, 11.51], [9.08, 10.42, 9.314], [4.219, 6.012, 6.557], [7.773, 5.666, 7.651], [6.551, 6.678, 5.632], [1.545, 2.313, 10.874], [5.48, 3.716, 10.37], [10.049, 3.729, 9.439], [0.819, 9.331, 6.464], [4.838, 2.316, 12.769], [2.749, 7.837, 7.979], [1.814, 3.294, 5.898], [8.169, 7.918, 9.33], [2.335, 1.457, 11.991], [4.119, 8.333, 13.878], [6.311, 4.467, 12.658], [4.659, 6.767, 13.828], [6.019, 4.172, 6.287], [0.948, 5.666, 8.237], [7.968, 9.421, 9.972], [6.421, 9.86, 9.622], [9.992, 1.498, 7.386], [10.332, 8.052, 12.118], [1.41, 1.772, 5.488], [4.015, 4.17, 9.775], [2.364, 9.515, 6.013], [7.235, 5.285, 6.142], [4.611, 6.572, 12.224], [2.717, 3.319, 10.295], [0.606, 7.74, 9.573], [9.848, 4.154, 10.978], [6.738, 4.49, 11.092], [4.112, 3.984, 8.204], [5.928, 7.349, 8.152], [10.37, 1.303, 5.804], [6.91, 5.861, 10.221], [0.383, 3.131, 11.698], [1.483, 3.366, 7.496], [8.218, 9.438, 11.606], [4.227, 8.417, 10.296], [0.43, 6.969, 17.124], [3.772, 5.76, 9.971], [8.346, 4.826, 5.025], [1.636, 1.446, 19.229], [3.387, 5.355, 21.164], [10.386, 0.104, 21.161], [8.441, 8.659, 17.937], [6.885, 7.882, 20.974], [5.153, 3.756, 18.134], [2.895, 4.017, 16.951], [3.397, 7.783, 18.918], [3.329, 6.487, 17.42], [10.42, 1.67, 17.236], [3.368, 1.225, 17.38], [10.387, 3.881, 22.55], [6.318, 8.918, 16.486], [8.635, 2.588, 22.921], [8.711, 1.673, 19.232], [1.636, 1.218, 21.444], [8.268, 0.638, 15.538], [5.135, 7.84, 22.929], [3.387, 3.88, 22.547], [7.431, 2.686, 16.652], [5.138, 1.217, 21.444], [7.786, 4.354, 18.622], [1.586, 6.71, 19.384], [5.777, 1.093, 15.586], [3.385, 2.629, 20.96], [8.81, 0.228, 17.519], [5.034, 1.532, 19.338], [1.64, 5.028, 22.981], [3.386, 0.102, 21.158], [8.636, 6.473, 21.461], [1.635, 2.587, 22.914], [10.399, 10.045, 18.544], [1.611, 5.449, 17.703], [8.636, 10.284, 22.978], [10.387, 5.357, 21.168], [6.508, 7.87, 18.5], [10.385, 9.137, 22.556], [1.507, 0.317, 17.347], [6.19, 6.77, 14.314], [5.136, 2.586, 22.916], [10.379, 2.633, 20.963], [7.407, 7.49, 15.613], [5.137, 5.026, 22.979], [10.466, 8.06, 18.65], [10.377, 7.884, 20.975], [8.634, 7.841, 22.936], [7.205, 2.413, 14.084], [6.885, 2.63, 20.961], [10.098, 4.549, 17.887], [8.636, 1.22, 21.446], [6.742, 2.546, 18.716], [5.138, 6.469, 21.457], [6.888, 3.88, 22.549], [2.065, 9.082, 18.236], [4.929, 9.128, 18.658], [6.11, 6.484, 17.095], [5.079, 0.035, 17.172], [3.386, 9.136, 22.553], [6.888, 5.356, 21.166], [1.637, 10.283, 22.975], [0.038, 2.738, 18.906], [5.135, 10.282, 22.976], [1.634, 7.841, 22.928], [8.638, 5.028, 22.982], [4.626, 5.05, 16.482], [3.41, 2.787, 18.703], [6.886, 9.135, 22.555], [1.704, 3.974, 19.148], [1.636, 6.47, 21.458], [6.887, 0.102, 21.161], [3.384, 7.88, 20.972], [5.138, 6.695, 19.436], [8.486, 5.93, 16.614], [7.184, 1.717, 15.485], [3.763, 5.929, 14.814], [3.321, 9.492, 14.402], [0.068, 9.636, 15.974], [10.129, 10.224, 13.487], [1.38, 0.942, 15.079], [5.294, 3.827, 15.037], [1.796, 9.191, 14.113], [8.859, 6.473, 19.09], [3.819, 0.15, 13.542], [3.506, 9.707, 15.877], [0.624, 10.212, 14.668], [8.743, 5.336, 17.988]]}, "structure_after_r2SCAN": {"cell_angstrom": [10.5, 10.5, 28.0], "elements": "O Si Si Si O O O Si O O O Si Si O Si O Si Si Si O Si O O Si O O O Si Si O O O O O Si O O Si O O Si O O O O Si O O Si O O O O Si O Si O O O Si Si O O Si O O O O O O O O O O O O O O O Hf O O O Hf O O O Hf O O Hf O Hf O O O O Hf O O O Hf O O Hf O O Hf Hf Hf O O O Hf O Hf O O O O O Hf Hf Hf Hf O O O Hf Hf O O Hf O O O Hf Hf Hf O Hf O O O O P O P O O O O O O O O P P", "tags": "00111100000110111001000110100110001110100111110011010100111110001101111012212111111212121221211121122221122121122121221212122111122212221121222111111111111111", "positions_angstrom": [[3.377, 3.662, 5.696], [4.443, 4.417, 6.679], [7.25, 6.698, 8.82], [3.882, 1.198, 12.135], [8.461, 8.353, 13.998], [10.338, 5.688, 11.162], [4.053, 10.207, 8.144], [3.452, 9.07, 7.141], [10.32, 10.194, 5.509], [0.429, 7.787, 6.792], [9.6, 4.135, 7.007], [3.642, 7.07, 10.88], [4.767, 9.886, 9.652], [0.727, 4.237, 5.052], [5.776, 3.341, 13.562], [4.446, 0.553, 10.756], [0.575, 7.139, 11.051], [1.226, 7.245, 8.141], [0.24, 4.218, 8.126], [6.647, 0.479, 17.845], [5.361, 7.169, 6.624], [0.87, 9.965, 7.964], [9.397, 2.346, 5.018], [9.124, 9.003, 12.713], [0.824, 1.362, 9.749], [4.699, 8.564, 6.237], [8.228, 3.927, 11.167], [9.644, 3.925, 5.42], [10.428, 0.563, 8.639], [2.136, 7.157, 11.488], [9.067, 10.444, 9.288], [4.219, 6.012, 6.557], [7.773, 5.666, 7.651], [6.551, 6.678, 5.632], [1.508, 2.354, 10.855], [5.421, 3.854, 10.373], [10.041, 3.737, 9.435], [0.819, 9.331, 6.464], [4.732, 2.449, 12.676], [2.749, 7.837, 7.979], [1.814, 3.294, 5.898], [8.189, 7.958, 9.241], [2.309, 1.46, 11.93], [3.919, 8.299, 13.603], [6.318, 4.553, 12.641], [4.628, 6.799, 13.634], [6.019, 4.172, 6.287], [0.948, 5.666, 8.237], [7.936, 9.443, 9.892], [6.4, 9.874, 9.535], [9.992, 1.498, 7.386], [10.254, 8.083, 12.039], [1.41, 1.772, 5.488], [3.952, 4.248, 9.756], [2.364, 9.515, 6.013], [7.235, 5.285, 6.142], [4.617, 6.533, 12.04], [2.663, 3.388, 10.288], [0.581, 7.752, 9.547], [9.815, 4.172, 10.967], [6.718, 4.573, 11.072], [4.112, 3.984, 8.204], [5.928, 7.349, 8.152], [10.37, 1.303, 5.804], [6.942, 5.938, 10.218], [0.342, 3.144, 11.695], [1.483, 3.366, 7.496], [8.11, 9.45, 11.52], [4.179, 8.49, 10.279], [0.215, 6.95, 16.787], [3.644, 5.837, 9.837], [8.346, 4.826, 5.025], [1.379, 1.445, 18.948], [3.138, 5.347, 20.863], [10.136, 0.096, 20.86], [8.218, 8.59, 17.462], [6.636, 7.874, 20.673], [4.972, 3.746, 17.909], [2.749, 4.032, 16.68], [3.136, 7.789, 18.624], [3.103, 6.514, 17.116], [10.183, 1.664, 16.956], [3.115, 1.232, 17.1], [10.137, 3.873, 22.249], [6.012, 8.939, 16.301], [8.385, 2.58, 22.62], [8.494, 1.666, 18.975], [1.387, 1.21, 21.143], [8.034, 0.457, 15.247], [4.886, 7.832, 22.628], [3.138, 3.872, 22.246], [7.413, 2.486, 16.468], [4.888, 1.209, 21.143], [7.596, 4.319, 18.336], [1.339, 6.68, 19.069], [5.587, 1.115, 15.408], [3.135, 2.621, 20.659], [8.574, 0.268, 17.258], [4.788, 1.502, 19.024], [1.391, 5.02, 22.68], [3.137, 0.094, 20.857], [8.387, 6.465, 21.16], [1.386, 2.579, 22.614], [10.114, 10.013, 18.254], [1.401, 5.435, 17.375], [8.387, 10.276, 22.677], [10.138, 5.349, 20.867], [6.256, 7.92, 18.286], [10.136, 9.129, 22.255], [1.278, 0.319, 17.085], [6.131, 6.957, 14.13], [4.887, 2.578, 22.615], [10.129, 2.625, 20.662], [7.334, 7.626, 15.494], [4.887, 5.018, 22.678], [10.243, 8.029, 18.312], [10.128, 7.876, 20.674], [8.384, 7.833, 22.635], [7.098, 2.363, 13.898], [6.636, 2.622, 20.66], [9.889, 4.552, 17.601], [8.386, 1.212, 21.145], [6.531, 2.518, 18.474], [4.889, 6.461, 21.156], [6.638, 3.872, 22.248], [1.785, 9.071, 17.972], [4.643, 9.145, 18.464], [5.974, 6.521, 16.897], [4.848, 0.039, 16.988], [3.137, 9.128, 22.252], [6.639, 5.348, 20.865], [1.388, 10.275, 22.674], [-0.203, 2.75, 18.617], [4.886, 10.274, 22.675], [1.384, 7.833, 22.627], [8.389, 5.02, 22.681], [4.5, 5.106, 16.31], [3.182, 2.794, 18.397], [6.637, 9.127, 22.254], [1.478, 3.966, 18.83], [1.387, 6.462, 21.157], [6.638, 0.094, 20.86], [3.135, 7.872, 20.672], [4.876, 6.695, 19.139], [8.277, 5.882, 16.308], [7.029, 1.611, 15.258], [3.746, 5.897, 14.576], [3.233, 9.51, 14.158], [0.053, 9.643, 15.657], [10.02, 10.342, 13.245], [1.252, 1.068, 14.828], [5.319, 3.856, 14.983], [1.724, 9.37, 13.736], [8.634, 6.466, 18.786], [3.898, 0.163, 13.403], [3.325, 9.664, 15.647], [0.561, 10.32, 14.384], [8.524, 5.321, 17.688]]}, "run_times": ["melt and quench of 2 cells with the learned potential PET-MAD, 64 runs (158 atoms): 2,179 to 6,415 s each on 4 vCPUs (AMD EPYC, Intel Xeon).", "r²SCAN relaxation, 128 runs (158 atoms): 103 to 735 s each on 16 vCPUs (AMD EPYC, Intel Xeon).", "HSE06 single point, 4 runs (158 atoms): 361 to 470 s each on 16 vCPUs (AMD EPYC)."]}